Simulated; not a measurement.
{"material": "amorphous SiO₂", "defect": "Sb in place of Si", "method": "These results are calculated by density functional theory, in the hybrid HSE06 unless a key names another functional. The film is modelled by 6 periodic cells, with no surface, which were chosen from 12 for a low energy, a wide gap and few dangling bonds. First the learned potential PET-MAD-S 1.6 quenched them from the melt at about 80 K/ps, with springs to keep hot anions from pairing. r²SCAN then aged each by keeping whichever of over 100 local disturbances lowered it, and r²SCAN+rVV10 relaxed it to zero stress. Plain r²SCAN then relaxed its atoms once more. Each site is a random Si atom of a cell. The film only relaxes about the defect, and isn't melted or annealed with it, so an impurity that was there during growth may be bonded otherwise. Our plane-wave PAW DFT code relaxed each charge at fixed volume and spin, first in r²SCAN (500 eV) from distorted starts and from the neighbouring charges' structures, and then in HSE06 (450 eV) from the best of those, at the k-point (¼, ¼, ¼), with Γ too for the band edges. Spin–orbit coupling and zero-point motion are left out. Charged cells have Kumagai and Oba's correction, and vertical levels that of Gake et al., both in our own code, with the film's dielectric constants from perturbation theory in r²SCAN, at Γ in one to three of its cells.", "known_error": "In our tests, mostly on vacancies, H and main-group guests in oxides and nitrides, a site's thermodynamic level in HSE06 moved by 0.05 eV in VASP at the same structures (root mean square), by 0.2 in a cell four times as large, and by 0.2 with 60% more starts, which moved a mean of six sites by 0.1. Most hardly moved, and a few by 1 eV or more. Those starts moved HSE06's vertical levels by 0.4 eV, and formation energies in both HSE06 and r²SCAN by 0.2, apart from two sites in Si₃N₄. Where we compared them, HSE06's gaps of such cells lay from about 1.5 eV under measured ones (SiO₂ and AlN) to about 1 over (Nb₂O₅), so whether a level near an edge is in a real film's gap isn't settled.", "check_against_measurements": "In HSE06, eleven vertical levels in amorphous oxides were 0.9 eV from measured absorption, photoemission and detrapping energies (root mean square), which misses our bar of 0.6, though an absorption also has the attraction that these leave out. The error in a change was 1.2 eV, against 2.1 for predicting none. HSE06's thermodynamic levels in two silicate glasses failed against redox potentials in melts: under 80% of pairs were in order, and changes were worse than predicting none. A melt compensates each charge and these cells don't, and the errors follow the defect's charge, by about 1 eV for each unit.", "warnings": ["Some of these results are doubtful; see the notes after them."], "definitions": "A level is the Fermi level at which two relaxed charges are equal in energy, whatever barrier lies between them. A vertical level keeps the atoms of its first charge, and has no attraction between electron and hole. Each method's edges are its own highest filled and lowest empty levels of the same cell with nothing added. They can be tail states, and they and the film's own traps can lie on the miscoordinated atoms that a fast quench leaves. U is the level at which a charge gains an electron less that at which it loses one. It is given only at sites where every carrier is on or beside the defect, and the spin on the Sb changes in both steps with no bond between anions made or broken, so its mean needn't be the difference of the mean levels. A carrier counts as spread if under about half of it lies in a sphere of 15 atoms' volume. So small a cell can't hold a shallow, hydrogen-like state. A state with no unpaired electron is spin-restricted. Each method has its own state of each charge, which is the lowest that it found, except that one with a spread carrier has to be 0.7 eV lower to count, and one with a carrier trapped elsewhere 0.5 eV. Charges that weren't tried can be lower, as the film itself can trap further carriers. A bond is any contact within 0.45 Å of the covalent radii's sum that no third atom bridges at over 80°. Formation energies have the Fermi level at the method's own valence edge, and exchange atoms with rhombohedral Sb and Si. They leave out what the glass itself gained, where undoing the defect shows a gain. If the Sb held all the change, its formal valence would be the charge plus 4. An atom's spin or share is that in its Voronoi cell.", "charges_tried": ["+1", "0", "−1"], "site": "2 of 6", "place_angstrom": [9.41, 2.56, 4.17], "bonds_of_the_Si_that_was_there_in_r2scan": "O at 1.59, O at 1.61, O at 1.62, O at 1.63 Å", "the_host_cells_atoms_by_number_of_bonds_in_r2scan": {"O": {"2": 72}, "Si": {"4": 36}}, "structure_before_relaxing_made_from_the_r2scan_host": {"lattice_angstrom": [[11.727, 0.015, -0.007], [0.015, 11.403, 0.171], [-0.007, 0.171, 11.573]], "positions_angstrom": {"O1": [3.82, 2.45, 1.67], "O2": [4.86, 1.62, 11.24], "O3": [5.85, 9.45, 1.54], "O4": [7.17, 10.68, 3.38], "O5": [0.85, 3.22, 7.81], "O6": [8.36, 8.76, 2.03], "O7": [6.43, 3.31, 5.99], "O8": [9.11, 4.17, 11.43], "O9": [11.18, 3.27, 10.03], "O10": [3.22, 9.47, 1.35], "O11": [8.32, 3.77, 4.19], "O12": [1.16, 5.36, 11.24], "O13": [7.91, 1.78, 7.53], "O14": [8.79, 6.46, 0.84], "O15": [11.63, 5.28, 2.88], "O16": [5.78, 6.83, 11.23], "O17": [3.09, 5.37, 9.44], "O18": [7.32, 2.04, 10.7], "O19": [3.64, 5.29, 0.4], "O20": [8.17, 5.28, 6.36], "O21": [9.35, 11.15, 6.89], "O22": [2.46, 0.52, 0.26], "O23": [4.16, 6.84, 4.23], "O24": [1.59, 3.27, 2.78], "O25": [9.71, 1.6, 11.51], "O26": [4.35, 0.02, 2.32], "O27": [10.11, 4.2, 7.78], "O28": [1.82, 3.36, 5.32], "O29": [9.74, 2.1, 5.67], "O30": [3.39, 2.97, 7.4], "O31": [10.5, 1.63, 8.13], "O32": [2.71, 7.66, 7.98], "O33": [7.91, 6.12, 9.99], "O34": [2.26, 5.29, 6.94], "O35": [10.15, 9.5, 11.03], "O36": [11.37, 3.28, 1.02], "O37": [10.45, 6.17, 10.46], "O38": [9.48, 6.71, 3.33], "O39": [6.07, 1.78, 3.05], "O40": [0.41, 8.67, 6.94], "O41": [2.91, 10.07, 10.35], "O42": [8.49, 11.21, 10.05], "O43": [2.39, 10.21, 7.74], "O44": [5.48, 5.63, 2.1], "O45": [10.49, 5.0, 5.21], "O46": [3.56, 0.79, 8.89], "O47": [9.61, 8.83, 5.98], "O48": [8.69, 1.38, 3.32], "O49": [3.83, 4.37, 3.79], "O50": [10.86, 8.05, 1.54], "O51": [5.88, 4.16, 11.47], "O52": [2.65, 8.63, 5.55], "O53": [0.72, 6.24, 8.84], "O54": [0.58, 7.9, 10.9], "O55": [0.8, 9.96, 0.5], "O56": [4.88, 9.89, 8.46], "O57": [7.2, 9.56, 7.13], "O58": [11.51, 7.32, 4.8], "O59": [6.25, 5.4, 4.52], "O60": [7.83, 11.16, 0.94], "O61": [7.63, 8.71, 10.56], "O62": [7.03, 0.81, 5.27], "O63": [10.34, 6.71, 7.13], "O64": [10.8, 2.86, 3.47], "O65": [5.33, 1.24, 7.14], "O66": [3.54, 1.84, 4.09], "O67": [5.32, 2.93, 9.14], "O68": [4.46, 9.29, 3.81], "O69": [5.12, 8.33, 6.26], "O70": [9.31, 9.15, 8.58], "O71": [6.15, 7.63, 8.66], "O72": [2.7, 3.19, 10.94], "Si73": [8.33, 0.85, 11.11], "Si74": [0.28, 6.41, 10.38], "Si75": [0.06, 3.68, 2.53], "Si76": [5.88, 2.74, 10.65], "Si77": [4.47, 9.85, 2.3], "Si78": [10.8, 6.07, 4.03], "Si79": [5.82, 8.86, 7.63], "Si80": [11.47, 8.79, 0.22], "Si81": [9.37, 1.3, 7.03], "Si82": [6.67, 1.8, 6.49], "Si83": [3.46, 10.57, 8.91], "Si84": [10.33, 3.1, 11.4], "Si85": [8.88, 9.63, 10.06], "Si86": [6.84, 7.34, 10.1], "Si87": [11.11, 3.1, 8.43], "Si88": [3.4, 1.83, 0.23], "Si89": [8.82, 9.66, 7.13], "Si90": [2.02, 8.8, 7.04], "Si91": [7.33, 9.98, 1.93], "Si92": [4.92, 5.55, 3.63], "Si93": [2.36, 10.31, 0.25], "Si94": [4.12, 8.26, 4.99], "Si95": [10.93, 7.91, 6.2], "Si96": [4.49, 1.52, 2.82], "Si97": [7.23, 0.81, 3.68], "Si98": [7.3, 4.45, 5.26], "Si99": [9.04, 5.75, 11.09], "Si100": [2.69, 3.24, 3.97], "Si101": [2.24, 6.15, 8.3], "Si102": [2.64, 4.81, 10.9], "Si103": [4.38, 2.0, 8.19], "Si104": [9.36, 7.51, 1.93], "Si105": [5.25, 5.38, 0.51], "Si106": [9.77, 5.28, 6.65], "Si107": [2.07, 3.68, 6.87], "Sb108": [9.41, 2.56, 4.17]}}, "gap_in_hse06_ev": 7.51, "gap_in_r2scan_ev": 6.36, "levels": [{"charges": "+1/0", "above_valence_edge_in_hse06_ev": 3.37, "below_conduction_edge_in_hse06_ev": 4.15, "above_valence_edge_in_r2scan_ev": 2.43}, {"charges": "0/−1", "above_valence_edge_in_hse06_ev": 4.23, "below_conduction_edge_in_hse06_ev": 3.28, "above_valence_edge_in_r2scan_ev": 3.39}], "vertical_levels": [{"from_charge": "+1", "to_charge": "0", "above_valence_edge_in_hse06_ev": 5.29, "below_conduction_edge_in_hse06_ev": 2.22}, {"from_charge": "0", "to_charge": "+1", "above_valence_edge_in_hse06_ev": 1.45, "below_conduction_edge_in_hse06_ev": 6.06}, {"from_charge": "0", "to_charge": "−1", "above_valence_edge_in_hse06_ev": 5.83, "below_conduction_edge_in_hse06_ev": 1.68}, {"from_charge": "−1", "to_charge": "0", "above_valence_edge_in_hse06_ev": 2.77, "below_conduction_edge_in_hse06_ev": 4.74}], "u_by_charge_in_hse06_ev": {"0": 0.87}, "states_in_hse06": [{"charge": "+1", "unpaired_electrons": 0, "lowest_of_the_charges_tried_at_fermi_levels": "below 3.37 eV", "formation_energy_in_r2scan_ev": 4.41, "correction_included_in_hse06_ev": 0.59, "bonds_of_the_added_Sb": "O at 1.83, O at 1.84, O at 1.87, O at 1.88, O at 2.41 Å", "unpaired_electrons_tried_in_either_method": [0], "starts": {"HSE06": 1, "r²SCAN": 8}, "largest_force_ev_per_angstrom": 0.013, "relaxed_positions_of_atoms_that_moved_over_0.15_angstrom": {"O7": [6.35, 3.44, 6.07], "O11": [8.06, 3.96, 4.14], "O23": [4.07, 6.93, 4.09], "O24": [1.75, 3.51, 2.71], "O29": [9.95, 2.04, 5.85], "O31": [10.43, 1.57, 8.28], "O45": [10.33, 4.86, 5.13], "O48": [8.7, 1.5, 3.13], "O59": [6.17, 5.63, 4.63], "O62": [7.2, 1.08, 5.2], "O64": [11.19, 2.73, 3.48], "Si75": [0.2, 3.72, 2.44], "Si98": [7.15, 4.63, 5.35], "Sb108": [9.51, 2.78, 4.23]}}, {"charge": "0", "unpaired_electrons": 1, "carriers": "on or beside the defect", "lowest_of_the_charges_tried_at_fermi_levels": "above 3.37 eV and below 4.23 eV", "formation_energy_in_r2scan_ev": 6.83, "bonds_of_the_added_Sb": "O at 1.90, O at 1.92, O at 1.96, O at 1.97 Å", "atoms_with_most_spin": [{"atom": "Sb108", "spin": 0.41}, {"atom": "O64", "spin": 0.25, "from_the_added_atom_angstrom": 2.0, "bonds": "Si at 1.62, Sb at 1.97 Å"}, {"atom": "O11", "spin": 0.14, "from_the_added_atom_angstrom": 2.0, "bonds": "Si at 1.60, Sb at 1.96 Å"}], "unpaired_electrons_tried_in_either_method": [1], "starts": {"HSE06": 1, "r²SCAN": 11}, "largest_force_ev_per_angstrom": 0.039, "relaxed_positions_of_atoms_that_moved_over_0.15_angstrom": {"O7": [6.19, 3.48, 6.18], "O11": [7.84, 3.79, 4.25], "O13": [7.88, 1.91, 7.46], "O21": [9.21, 11.2, 6.81], "O23": [4.03, 6.91, 4.11], "O24": [1.85, 3.59, 2.7], "O45": [10.31, 4.95, 5.18], "O48": [8.68, 1.35, 3.15], "O49": [4.01, 4.37, 3.91], "O59": [6.16, 5.69, 4.71], "O62": [6.99, 1.05, 5.19], "O64": [11.43, 2.51, 3.52], "Si75": [0.26, 3.63, 2.51], "Si82": [6.6, 1.94, 6.47], "Si98": [7.08, 4.59, 5.42], "Sb108": [9.54, 2.87, 3.93]}}, {"charge": "−1", "unpaired_electrons": 0, "carriers": "on or beside the defect", "lowest_of_the_charges_tried_at_fermi_levels": "above 4.23 eV", "formation_energy_in_r2scan_ev": 10.22, "correction_included_in_hse06_ev": 0.29, "bonds_of_the_added_Sb": "O at 1.95, O at 1.98, O at 2.05, O at 2.08 Å", "unpaired_electrons_tried_in_either_method": [0, 2], "starts": {"HSE06": 1, "r²SCAN": 20}, "largest_force_ev_per_angstrom": 0.025, "relaxed_positions_of_atoms_that_moved_over_0.15_angstrom": {"O7": [5.99, 3.5, 6.35], "O11": [7.72, 3.45, 4.61], "O13": [7.93, 2.01, 7.3], "O15": [11.56, 5.14, 2.98], "O20": [8.02, 5.29, 6.57], "O21": [9.16, 11.25, 6.72], "O24": [1.88, 3.65, 2.7], "O29": [9.92, 2.18, 5.53], "O30": [3.32, 2.87, 7.49], "O39": [6.04, 1.72, 2.87], "O45": [10.23, 5.0, 5.23], "O48": [8.65, 1.19, 3.28], "O49": [4.06, 4.32, 3.9], "O59": [6.22, 5.62, 4.71], "O62": [6.73, 0.96, 5.22], "O64": [11.49, 2.4, 3.45], "O65": [5.39, 1.21, 7.28], "O70": [9.33, 9.33, 8.52], "Si75": [0.28, 3.57, 2.54], "Si81": [9.36, 1.42, 6.8], "Si82": [6.55, 1.97, 6.46], "Si98": [7.01, 4.5, 5.55], "Si106": [9.62, 5.28, 6.73], "Sb108": [9.49, 2.89, 3.74]}}], "notes_on_the_results": {"warnings": ["HSE06 often shares a hole between two O in silica, as at five of our six sites of Al there, where spin resonance finds it on one."]}}